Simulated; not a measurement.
{"formula": "ZrMnGe", "space_group": "P-62m", "property": "magnetocrystalline anisotropy and orbital moments", "method": {"name": "r²SCAN with spin–orbit coupling, in the projected form, by second variation, summed by tetrahedra, without the spins' canting", "program": "dft", "known_error": "On 20 ferromagnetic metals in our tests, given their measured structures and orders, it had the measured easy direction for 16 and the anisotropy constant within a factor of two for 10, but another order can reverse its sign. r²SCAN has no unique form for spins that can tilt. On 60 random magnets with small cells, in the DFT code but with smearing, older PAW data and coarser k-meshes, the spin–orbit part in its multicollinear form, which we trust less, differed from the projected form's by a median of 21%, and had the other sign for 6."}, "notes": ["The anisotropy is for 0 K, and includes the dipolar energy. We haven't tested the orbital moments against measurements.", "An element's sites are numbered as they come in the structure.", "The remaining notes are on the crystal's structure and ground state.", "r²SCAN can give a metal moments that are too large, or that the real one lacks, and can choose the wrong order.", "r²SCAN's large moments on Mn made several metals' volumes over 5% too large in our tests."], "values": {"anisotropy_constant_MJ_per_m3": -0.48, "anisotropy_energy_meV_per_magnetic_atom": -0.15, "easy_plane_at_right_angles_to": "c", "direction_is_clear_of_the_k_point_error": true, "field_that_turns_it_out_of_the_plane_T": 1.8, "spin_magnetisation_T": 0.65, "orbital_moments_μB": {"spins along c": {"Zr": -0.017, "Mn": 0.013, "Ge1": 0.002}, "spins along a": {"Zr": -0.018, "Mn": 0.012, "Ge1": -0.001}}}, "structure": {"cell": {"a": 6.839, "c": 3.815}, "sites": [["Zr", "3f", 0.4117, 0, 0], ["Mn", "3g", 0.7515, 0, 0.5], ["Ge", "1a", 0, 0, 0], ["Ge", "2d", "1/3", "2/3", 0.5]], "relaxed_in": "r²SCAN", "starting_structure": "a calculated one from the Open Quantum Materials Database"}, "ground_state": {"method": "r²SCAN", "program": "dft", "energy_above_hull_meV_per_atom": 0, "magnetic_order": "ferromagnetic"}, "notes_on_the_results": {"notes": ["Spin–orbit coupling is added to the collinear state by second variation. In r²SCAN the spin moments within atomic spheres are Zr −0.39, Mn 3.51, Ge1 −0.07 μB. The magnetic atoms are taken to be those of Mn.", "The spins lie in the plane at right angles to c. Along c they cost 0.154 meV per magnetic atom more, so K = −0.48 MJ/m³, to within about 0.01 from the k-points and how they are summed.", "In meV per magnetic atom, the energy along a less that along c is made of −0.133 from spin–orbit coupling in second variation with smearing, −0.003 from removing the smearing and −0.018 from the dipolar fields between the atoms (without a sample's shape). Half the change in each element's spin–orbit energy is Zr −0.115, Mn −0.008, Ge −0.008. That splits what two elements cause together equally between them, and would add up to the first part if second order were exact.", "Orbital moments are means over a site's atoms, projected on orthogonalised (Löwdin) atomic orbitals, in second variation, and positive where parallel to the atom's spin.", "As a magnet it has no easy axis, and so no magnetic hardness.", "The dipolar part is summed over the spin density of the run without spin–orbit coupling. It leaves out each atom's field on itself, taking an atom to be all the points that lie nearest to it. With touching spheres as the atoms, it would be −0.019 meV per magnetic atom, in place of −0.018.", "In its projected form, r²SCAN sees the spin density only along the direction that is being tested, so a tilt of the spins away from that direction has no exchange field. Symmetry lets the spins cant when they lie along some of these directions. The projected form leaves out the energy of that canting, which can exceed the whole anisotropy, and reverse its sign.", "The finest k-mesh has 2,880 points. The directions' energies are summed on it by tetrahedra, which have no smearing but converge more slowly with the k-mesh. The density, the spin and orbital moments and the elements' shares have a Gaussian smearing of 0.1 eV. The PAW data and the cutoff, of 528 eV, are the defaults of the DFT code."]}, "run_times": {"this_property": ["r²SCAN single point (9 atoms, 360 k-points, spin-polarised): 27 s on 4 vCPUs (Intel Xeon).", "NumPy and SciPy, dipolar sum over the spin density: 5 s on 4 vCPUs (Intel Xeon).", "r²SCAN single point with force-theorem magnetic anisotropy, continued from the converged state (9 atoms, 360 k-points, 2,880-point k-mesh for the non-self-consistent bands, spin-polarised): 3.5 min on 4 vCPUs (Intel Xeon).", "Together these used 16 vCPU-minutes."]}}